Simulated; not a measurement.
{"formula": "Ca2Pd4GeP3", "space_group": "P-4m2", "property": "orbital make-up of the electronic states", "method": {"name": "r²SCAN, with Löwdin's projections of the states", "program": "our DFT code", "known_error": "In our tests on 61 crystals, our DFT code and VASP agreed within 0.05 eV on a centre and 1 point on a share nine times in ten, but another choice of orbitals often changes a share by 10 to 60% of itself, and typically moves a centre by 0.1 eV, or by 0.3 for an early metal's d and 0.7 for a metal's p."}, "notes": ["Our DFT code projects the states on free atoms' orbitals, made orthogonal by Löwdin's method, and our own script averages over energy, so counts and shares are approximate.", "A shell's centre is the mean energy of the middle 80% of its filled states, over all its element's atoms, and its marks are the means around their 10% and 90% points. Its count includes its share of the bonds, so a formally empty shell has one too.", "Energies are from the Fermi level, and states are counted down to −12 eV, or −17 for Ge 4s, Ge 4p and P 3p. A shell may have gaps between its marks, so its centre is a mean and needn't be a level. Weight in a distant band can pull a mark far out, and the centre too.", "Densities of states are of both spins, and are converged to about 5%, except beside narrow peaks and in dips. Those at the Fermi level are averaged over about 0.1 eV, so beside a steep edge they take in its tail.", "The rest of the states lies in shells that aren't named, such as most elements' outer s, or in no orbital, as between the atoms. Most metals' empty p shells aren't projected on, so their neighbours' counts and shares take in part of that weight.", "The empty d shell of Ca is projected on for the shares, and not for the counts.", "The d shell of Ca is wide enough to take in part of the neighbours' states, so its weight at the Fermi level can be too high."], "values": {"filled_shells": {"Pd 4d": {"electrons_per_atom": 9.3, "centre_eV": -3.78, "lower_mark_eV": -5.7, "upper_mark_eV": -1.7}, "Ge 4s": {"electrons_per_atom": 1.6, "centre_eV": -8.43, "lower_mark_eV": -11.2, "upper_mark_eV": -1.5}, "Ge 4p": {"electrons_per_atom": 2.8, "centre_eV": -3.63, "lower_mark_eV": null, "upper_mark_eV": -0.6}, "P 3p": {"electrons_per_atom": 3.9, "centre_eV": -3.93, "lower_mark_eV": -6.1, "upper_mark_eV": -0.6}}, "states_at_the_fermi_level_per_eV_per_atom": 0.5, "mean_states_per_eV_per_atom_in_ranges_from_the_fermi_level": {"−1.5 to 0 eV": 0.53, "−0.3 to 0 eV": 0.58, "0 to 0.3 eV": 0.42, "0 to 1.5 eV": 0.33}, "shares_at_the_fermi_level_percent": {"P 3p": 35, "Pd 4d": 32, "Ca 3d": 12, "Ge 4p": 7, "Ge 4s": 3, "the rest": 11}, "states_at_the_fermi_level_per_eV_per_atom_of_its_element": {"Ca 3d": 0.29, "Pd 4d": 0.4, "Ge 4s": 0.14, "Ge 4p": 0.34, "P 3p": 0.58}}, "structure": {"cell": {"a": 4.157, "c": 10.125}, "sites": [["Ca", "2g", 0, 0.5, 0.2444], ["Pd", "1a", 0, 0, 0], ["Pd", "1b", 0.5, 0.5, 0], ["Pd", "2g", 0, 0.5, 0.6362], ["Ge", "1c", 0.5, 0.5, 0.5], ["P", "1d", 0, 0, 0.5], ["P", "2g", 0, 0.5, 0.8675]], "relaxed_in": "r²SCAN", "starting_structure": "a calculated one from the Alexandria database"}, "ground_state": {"method": "r²SCAN", "program": "our DFT code", "energy_above_hull_meV_per_atom": 96, "magnetic_order": "none"}, "notes_on_the_results": {"notes": ["Part of Ge 4p lies far down, among the s bands, which pull its lower mark down to −7.8 eV, so that isn't given as a value.", "Within 1.5 eV of the Fermi level the density of states, per eV and atom and averaged over about 0.1 eV, is highest (0.62) at −0.55 eV. Within 1.5 eV of the Fermi level it is lowest (0.25) at +1.30 eV."]}, "run_times": {"this_property": ["Our DFT code, r²SCAN single point with density of states, 2 runs (10 atoms, 324 k-points, 1,792-point k-mesh for the density of states): 28 to 31 s each on 16 vCPUs (AMD EPYC).", "Of these, the runs added for the analysis of the shells (methods run: r²SCAN) used 7.5 vCPU-minutes.", "Of these, the runs added for the analysis of the Fermi level (methods run: r²SCAN) used 8.3 vCPU-minutes.", "A calculation may also rest on runs that weren't added for it."]}}